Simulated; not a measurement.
{"material": "amorphous SiO₂/largely crystalline HfO₂ with an oxide layer of 50% Mo and 50% Ta", "family": "dipole layers between amorphous silica and largely crystalline hafnia", "design": {"dopant": "Mo", "codopant": "Ta", "share": 50}, "added_cations_1e14_per_cm2": {"Mo": 3.63, "Ta": 3.63}, "method": "Learned potentials made this structure. NEP89 quenched the two films, and PET-MAD relaxed them, and then, with every mass set to 25 u, melted the middle of the stack at 5000 K, held it at 3200 K for 4.5 ps, cooled it to 1400 K in 9 ps and then to 100 K, and relaxed it. r²SCAN at 500 eV (PAW, Γ point, dipole correction) then relaxed it for up to 12 steps, towards 0.12 eV/Å. Atoms tagged 0 stayed where the potentials put them, and those tagged 2 moved as one body. The undoped stacks' and crystalline oxides' values were calculated beforehand in the DFT code, with the same PAW files. A threshold shift is the vacuum step of a blank, which is the same stack with a layer of HfO₂, less this stack's.", "check_against_measurements": "This method missed its check: for six elements, differences between mean shifts were 0.32 V off, where 0.25 was allowed and predicting no change gives 0.44. That supports a large change's direction, and not its size. The other quantities are unchecked. No measured shift was compared for Mo.", "limits": "There is no silicon channel, gate metal or fixed charge, and the layer was put at the interface by hand. The potentials have no explicit long-range electrostatics. PET-MAD's energies favour large dipoles more than r²SCAN's do, so it probably exaggerates differences between layers. The slab's free faces can set its gap. The melt's height is fixed by an assumed volume for each oxide, which the added thickness mostly repeats.", "note": "This is one small glass. Its step scatters from glass to glass by 0.6 to 1.2 V, depending on the layer, so only the mean of many is a prediction. A state's shares are as the DFT code divides it among the atoms, and another division would give other shares.", "zero_of_the_shifts": "The blank only adds HfO₂ to HfO₂, which should shift nothing, yet its vacuum step lies 0.26 ± 0.05 V from that of the stack with no layer, for an unknown cause. So the zero of these shifts is unsure by about that much, and those from the blank were mostly more negative than the measured ones.", "threshold_shift_of_all_cells_V": {"mean": -0.344, "standard_error": 0.074, "cells": 125, "mean_from_the_stack_with_no_layer": -0.078}, "r2SCAN": {"vacuum_step_hafnia_less_silica_eV": -0.583, "slab_gap_eV": 2.076, "highest_filled_state_shares": {"O": 0.95, "Si": 0.0, "Hf": 0.05, "Mo": 0.0, "Ta": 0.0}, "lowest_empty_state_shares": {"O": 0.39, "Si": 0.0, "Hf": 0.04, "Mo": 0.52, "Ta": 0.06}, "threshold_shift_V": -0.185, "largest_force_left_eV_per_angstrom": 0.075, "dopants": {"Mo": {"effective_coordination_number": 4.08, "oxygen_bond_angstrom": 1.781, "share_of_its_oxygens_on_Si": 0.0, "share_of_its_oxygens_on_Hf": 0.82}, "Ta": {"effective_coordination_number": 5.12, "oxygen_bond_angstrom": 1.933, "share_of_its_oxygens_on_Si": 0.4, "share_of_its_oxygens_on_Hf": 0.55}}, "Si_O_Si_bridges": 43, "oxygens_on_one_Si": 10, "O_O_bonds": 0}, "structure_from_the_learned_potentials": {"cell_angstrom": [10.5, 10.5, 30.0], "elements": "O Si Si O O Si Si O O Si O O O O O O Si Si O O O O O Si O O O O O Si O O Si Si Si O O O O O Si O Si O O Si O Si O O O O O O Si Si Si O Si O Si O O O O O Si Si Si O O O O O Hf O O O O O Hf O Hf O Hf O O O O Hf O O O O O Hf O Hf Hf O Hf O O Hf Hf O O O O Hf O O Hf O O Hf Hf O Hf Hf O Hf Hf O O O Hf O O O O Hf O Hf O O Hf Hf O O O O O O O O O Mo O O Ta O O O Mo O O O Ta Ta O O O Mo O O O Ta O O Mo O O O", "tags": "100010010110110111110011000011111010011100101100100110011100101100100111222212212121221211222221122221211212112212211212111111212112211222111111111111111111111111111111111111", "positions_angstrom": [[1.051, 2.604, 10.501], [0.858, 0.258, 6.391], [0.683, 7.931, 6.043], [0.767, 7.976, 7.673], [7.765, 1.965, 12.958], [5.648, 7.048, 6.298], [1.409, 3.101, 6.456], [3.897, 5.668, 12.897], [6.904, 7.275, 5.245], [3.811, 1.672, 11.477], [9.867, 8.945, 12.192], [8.52, 2.298, 7.918], [5.307, 2.185, 11.877], [4.691, 6.354, 17.754], [2.857, 6.079, 7.763], [3.698, 0.091, 11.559], [9.939, 7.027, 16.01], [6.786, 1.496, 11.761], [9.721, 6.67, 10.902], [2.284, 9.054, 9.685], [10.346, 3.455, 6.198], [1.143, 9.414, 5.509], [2.671, 2.348, 12.454], [9.252, 8.25, 10.856], [4.306, 6.373, 5.642], [8.108, 4.556, 6.697], [7.948, 8.412, 7.33], [8.141, 2.042, 5.445], [7.62, 8.24, 10.876], [8.081, 2.971, 9.356], [0.666, 5.996, 16.168], [0.643, 5.494, 9.072], [2.471, 5.865, 12.191], [8.178, 8.204, 5.709], [6.248, 9.137, 10.774], [1.36, 10.481, 7.914], [1.685, 6.778, 5.515], [3.503, 1.925, 9.887], [6.255, 9.641, 9.251], [1.434, 4.631, 12.144], [8.206, 0.493, 5.999], [6.148, 6.028, 7.446], [8.962, 2.801, 13.664], [6.993, 0.261, 7.094], [8.34, 4.363, 13.734], [3.239, 9.145, 11.014], [1.627, 2.932, 8.043], [8.802, 3.104, 6.522], [10.024, 9.069, 9.645], [5.395, 8.51, 7.027], [6.852, 3.969, 8.948], [9.202, 3.983, 10.045], [2.487, 6.538, 10.674], [9.749, 0.4, 6.513], [2.838, 5.842, 6.169], [2.286, 2.892, 9.481], [9.667, 5.528, 9.731], [4.762, 8.44, 10.966], [6.639, 9.308, 7.762], [1.596, 1.596, 5.823], [1.229, 3.031, 12.056], [2.412, 4.269, 5.883], [2.213, 8.736, 12.188], [7.574, 1.87, 10.388], [9.667, 7.594, 5.52], [8.064, 9.692, 5.004], [2.248, 5.712, 9.245], [0.899, 9.18, 8.764], [7.376, 5.182, 8.014], [8.501, 6.084, 8.748], [10.373, 2.684, 12.855], [2.972, 4.34, 9.679], [4.602, 6.492, 23.184], [4.271, 8.242, 24.995], [3.123, 9.992, 24.57], [7.08, 4.742, 24.949], [10.48, 0.326, 16.96], [9.524, 8.245, 24.993], [7.123, 9.996, 22.99], [4.826, 9.004, 18.4], [0.459, 1.243, 23.463], [1.838, 6.725, 13.522], [5.716, 4.742, 23.471], [5.724, 8.282, 21.219], [3.126, 2.992, 24.567], [1.828, 4.748, 24.946], [10.13, 8.3, 16.995], [7.129, 6.486, 22.988], [3.326, 3.812, 18.169], [8.722, 10.145, 21.1], [4.599, 2.992, 23.176], [4.597, 9.995, 23.185], [9.85, 6.496, 23.18], [1.827, 1.243, 24.936], [9.524, 4.748, 24.996], [1.488, 9.917, 20.535], [1.988, 9.051, 18.619], [8.379, 6.493, 24.573], [5.714, 1.245, 23.474], [9.522, 1.238, 24.991], [8.377, 2.994, 24.578], [5.955, 1.148, 21.356], [1.874, 2.996, 22.983], [10.118, 2.832, 20.672], [3.69, 6.496, 14.738], [7.129, 2.993, 22.991], [6.247, 4.898, 21.358], [9.85, 2.997, 23.187], [0.282, 0.906, 21.371], [8.707, 9.89, 17.937], [9.843, 9.993, 23.174], [7.082, 8.242, 24.941], [8.044, 4.87, 18.234], [1.874, 9.99, 22.982], [1.878, 6.492, 22.983], [1.554, 6.272, 20.828], [7.137, 6.89, 20.925], [4.268, 1.247, 24.995], [5.322, 10.113, 20.295], [3.126, 6.492, 24.571], [8.404, 1.724, 20.996], [6.757, 3.068, 20.71], [5.027, 4.415, 17.04], [3.199, 7.233, 19.863], [0.35, 4.748, 21.342], [0.901, 8.156, 21.271], [0.464, 4.747, 23.468], [8.535, 8.17, 21.39], [1.83, 8.245, 24.94], [9.804, 4.172, 17.438], [1.227, 2.854, 16.546], [8.377, 9.992, 24.572], [7.08, 1.247, 24.95], [1.404, 9.482, 16.741], [9.978, 9.834, 19.532], [4.27, 4.738, 24.99], [0.463, 8.246, 23.465], [5.712, 8.244, 23.471], [7.226, 7.182, 14.284], [8.515, 4.008, 20.001], [4.611, 2.822, 20.398], [7.385, 9.93, 19.536], [1.427, 5.36, 18.928], [1.832, 2.589, 20.287], [5.52, 10.394, 15.857], [9.945, 7.48, 14.469], [5.427, 5.413, 15.12], [3.17, 3.638, 20.012], [7.074, 4.256, 16.441], [2.917, 0.418, 16.787], [0.755, 8.398, 13.367], [8.211, 1.254, 17.478], [7.384, 9.843, 14.067], [4.757, 2.57, 16.182], [4.604, 0.949, 16.894], [4.852, 8.139, 14.684], [5.196, 0.996, 18.539], [1.259, 9.54, 14.682], [9.851, 2.191, 17.03], [1.463, 4.589, 17.161], [3.066, 5.053, 16.062], [6.231, 3.944, 18.705], [3.388, 10.322, 20.526], [6.576, 8.786, 15.073], [6.501, 10.41, 11.723], [2.807, 7.82, 16.508], [9.236, 2.381, 15.174], [7.37, 5.423, 14.946], [7.691, 6.592, 19.046], [3.179, 5.039, 21.103], [3.635, 7.755, 18.237], [7.42, 8.78, 16.661], [10.328, 2.176, 18.878], [8.549, 6.211, 16.31]]}, "structure_after_r2SCAN": {"cell_angstrom": [10.5, 10.5, 30.0], "elements": "O Si Si O O Si Si O O Si O O O O O O Si Si O O O O O Si O O O O O Si O O Si Si Si O O O O O Si O Si O O Si O Si O O O O O O Si Si Si O Si O Si O O O O O Si Si Si O O O O O Hf O O O O O Hf O Hf O Hf O O O O Hf O O O O O Hf O Hf Hf O Hf O O Hf Hf O O O O Hf O O Hf O O Hf Hf O Hf Hf O Hf Hf O O O Hf O O O O Hf O Hf O O Hf Hf O O O O O O O O O Mo O O Ta O O O Mo O O O Ta Ta O O O Mo O O O Ta O O Mo O O O", "tags": "100010010110110111110011000011111010011100101100100110011100101100100111222212212121221211222221122221211212112212211212111111212112211222111111111111111111111111111111111111", "positions_angstrom": [[1.104, 2.463, 10.455], [0.858, 0.258, 6.391], [0.683, 7.931, 6.043], [0.767, 7.976, 7.673], [7.848, 1.638, 12.925], [5.648, 7.048, 6.298], [1.409, 3.101, 6.456], [3.934, 5.249, 12.867], [6.904, 7.275, 5.245], [3.862, 1.545, 11.434], [9.891, 8.781, 12.274], [8.52, 2.298, 7.918], [5.35, 2.05, 11.863], [4.763, 5.758, 17.734], [2.857, 6.079, 7.763], [3.707, -0.032, 11.502], [10.095, 6.497, 15.972], [6.816, 1.345, 11.725], [9.77, 6.599, 10.902], [2.292, 8.968, 9.655], [10.346, 3.455, 6.198], [1.143, 9.414, 5.509], [2.729, 2.216, 12.412], [9.292, 8.177, 10.89], [4.306, 6.373, 5.642], [8.108, 4.556, 6.697], [7.948, 8.412, 7.33], [8.141, 2.042, 5.445], [7.656, 8.142, 10.864], [8.067, 2.952, 9.358], [0.785, 5.417, 16.103], [0.666, 5.435, 9.061], [2.539, 5.622, 12.172], [8.178, 8.204, 5.709], [6.261, 9.001, 10.754], [1.36, 10.481, 7.914], [1.685, 6.778, 5.515], [3.565, 1.843, 9.846], [6.27, 9.58, 9.259], [1.409, 4.457, 12.113], [8.206, 0.493, 5.999], [6.148, 6.028, 7.446], [9.071, 2.402, 13.66], [6.993, 0.261, 7.094], [8.495, 3.958, 13.743], [3.247, 9.011, 10.991], [1.627, 2.932, 8.043], [8.802, 3.104, 6.522], [10.053, 9.044, 9.696], [5.395, 8.51, 7.027], [6.852, 3.969, 8.948], [9.208, 3.937, 10.05], [2.532, 6.396, 10.698], [9.749, 0.4, 6.513], [2.838, 5.842, 6.169], [2.336, 2.804, 9.451], [9.69, 5.473, 9.724], [4.775, 8.302, 10.928], [6.639, 9.308, 7.762], [1.596, 1.596, 5.823], [1.27, 2.847, 12.021], [2.412, 4.269, 5.883], [2.232, 8.581, 12.162], [7.565, 1.82, 10.361], [9.667, 7.594, 5.52], [8.064, 9.692, 5.004], [2.272, 5.638, 9.238], [0.899, 9.18, 8.764], [7.376, 5.182, 8.014], [8.524, 6.051, 8.751], [10.465, 2.364, 12.822], [3.007, 4.259, 9.644], [4.717, 5.832, 23.175], [4.387, 7.581, 24.986], [3.239, 9.332, 24.56], [7.196, 4.082, 24.94], [10.609, -0.238, 16.977], [9.64, 7.585, 24.984], [7.239, 9.335, 22.981], [4.964, 8.37, 18.407], [0.575, 0.582, 23.454], [2.0, 6.511, 13.495], [5.832, 4.081, 23.462], [5.846, 7.638, 21.208], [3.242, 2.331, 24.558], [1.944, 4.087, 24.936], [10.303, 7.727, 17.007], [7.245, 5.826, 22.979], [3.453, 3.173, 18.12], [8.837, 9.499, 21.095], [4.715, 2.332, 23.167], [4.713, 9.335, 23.176], [9.966, 5.835, 23.171], [1.942, 0.582, 24.926], [9.64, 4.087, 24.987], [1.619, 9.285, 20.563], [2.115, 8.425, 18.624], [8.495, 5.832, 24.564], [5.83, 0.584, 23.465], [9.638, 0.578, 24.982], [8.493, 2.333, 24.569], [6.083, 0.492, 21.344], [1.989, 2.336, 22.974], [10.24, 2.189, 20.66], [3.782, 6.009, 14.766], [7.245, 2.332, 22.982], [6.356, 4.24, 21.342], [9.965, 2.336, 23.178], [0.411, 0.272, 21.368], [8.846, 9.323, 17.93], [9.959, 9.332, 23.165], [7.198, 7.582, 24.932], [8.15, 4.252, 18.248], [1.989, 9.329, 22.973], [1.994, 5.832, 22.974], [1.685, 5.621, 20.834], [7.254, 6.242, 20.926], [4.384, 0.586, 24.986], [5.45, 9.47, 20.285], [3.242, 5.831, 24.562], [8.529, 1.075, 20.974], [6.873, 2.417, 20.705], [5.138, 3.841, 17.004], [3.326, 6.618, 19.879], [0.468, 4.105, 21.319], [1.036, 7.506, 21.262], [0.58, 4.086, 23.459], [8.651, 7.52, 21.372], [1.946, 7.584, 24.931], [9.914, 3.595, 17.394], [1.356, 2.265, 16.521], [8.493, 9.331, 24.562], [7.196, 0.586, 24.941], [1.554, 8.938, 16.765], [10.118, 9.226, 19.531], [4.386, 4.078, 24.981], [0.579, 7.586, 23.456], [5.828, 7.583, 23.462], [7.365, 6.706, 14.244], [8.623, 3.37, 19.993], [4.735, 2.163, 20.358], [7.519, 9.301, 19.506], [1.582, 4.738, 18.895], [1.966, 1.93, 20.248], [5.61, 9.821, 15.862], [10.108, 7.056, 14.458], [5.534, 4.946, 15.113], [3.296, 2.988, 19.968], [7.181, 3.761, 16.426], [3.041, -0.112, 16.877], [0.822, 8.123, 13.37], [8.338, 0.688, 17.456], [7.363, 9.381, 13.921], [4.919, 1.999, 16.137], [4.737, 0.404, 16.903], [4.976, 7.626, 14.664], [5.382, 0.397, 18.527], [1.358, 9.182, 14.723], [9.97, 1.623, 16.996], [1.586, 4.006, 17.117], [3.18, 4.487, 16.024], [6.332, 3.343, 18.668], [3.516, 9.706, 20.481], [6.689, 8.297, 14.997], [6.491, 10.278, 11.688], [2.926, 7.278, 16.479], [9.355, 1.862, 15.128], [7.481, 4.958, 14.954], [7.797, 5.971, 19.033], [3.294, 4.371, 21.085], [3.731, 7.159, 18.255], [7.623, 8.307, 16.538], [10.438, 1.606, 18.848], [8.687, 5.712, 16.279]]}, "run_times": ["melt and quench of 2 cells with the learned potential PET-MAD, 64 runs (174 atoms): 3,138 to 5,772 s each on 4 vCPUs (AMD EPYC, Intel Xeon).", "r²SCAN relaxation, 128 runs (174 atoms): 139 to 947 s each on 16 vCPUs (AMD EPYC, Intel Xeon).", "HSE06 single point, 4 runs (174 atoms): 534 to 1,585 s each on 16 vCPUs (AMD EPYC, Intel Xeon)."]}